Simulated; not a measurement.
{"film": "Ir", "face": "Ir(111)", "precursor": "Ir(cod)Cp", "co_reactants": ["N2H4"], "abbreviations": {"cod": "1,5-cyclooctadiene, C8H12", "CpH": "cyclopentadiene, C5H6", "Cp": "cyclopentadienyl, C5H5"}, "about": "A calculated cycle of thermal atomic layer deposition (ALD), in growth on one face of the film itself, so it says nothing of nucleation on another material. Its values are calculated, and use a measurement only where they say so. The precursor and the process may never have been tried, and volatility wasn't calculated. * marks an adsorbed species, (g) a gas and (s) a solid. Formulas show which atoms are joined, and no multiple bonds.", "caveat": "In rev-vdW-DF2's tests of this slab with Cl, CO and an adatom, a finer k-mesh than the energies' moved an energy of adsorption by up to 0.02 eV (1.0%), a wider cell (where the site was the same) by 0.05 eV (2.3%), and more held layers by 0.06 eV (2.9%), where the percentages are of those energies' mean size.", "series": ["Thermal ALD on Ir(111) with N2H4, in which the metal's precursor changes", "Thermal ALD on Ir(111) from Ir(cod)Cp, in which the co-reactant changes", "Thermal ALD from Ir(cod)Cp and N2H4, in which the film or its face changes"], "conditions": "Ir(cod)Cp at 10 Pa for 2 s, then N2H4 at 100 Pa for 10 s, each followed by 5 s in vacuum.", "method": {"slab": "The slab was cut from the crystal at rev-vdW-DF2's lattice (a = 3.859 Å), and is 11.1 Å thick, with its lowest 67% of atoms held.", "dft": "Plane-wave PAW DFT in our DFT code. Each adsorbed fragment and each step was calculated alone on a slab about 11 to 14 Å wide. Learned potentials proposed poses and paths, and rev-vdW-DF2 gave the structures and the adsorbates' harmonic vibrations. r²SCAN+rVV10, optB88-vdW and RPBE are single points on those. optB88-vdW is close kin to rev-vdW-DF2, so their agreement shows little. RPBE has no dispersion, and can leave a molecule unbound on those structures, which acts as a false barrier to its landing, so its kinetics means little for bulky precursors.", "network": "The steps were listed by rule: the loss of each ligand, the scissions of small fragments, chosen transfers of H and of ligands, and the ways to volatile products. A step outside that list may be faster. A metal complex or silane that any of our cycles doses is taken only in the pose in which it lands, even where a step makes it on the face. Some have a form that is lower by 0.2 to about 2 eV, so such a step can be far too slow. A larger ligand breaks down only by the one or two routes that a rough search with the learned potential PET-MAD found easiest, and takes H in one order. That choice matters: for one Ru precursor, adding other cycles' carbon fragments cut the growth 7 to 600 times, and the precursor's own deposition thousands of times.", "rates": "Harmonic transition-state theory, on the adsorbates' own modes less a saddle's lowest, with those under 50 cm⁻¹ raised to that, and ideal gases with their full entropy. There's no tunnelling, and equivalent paths count once. Diffusion and a molecule's landing in its adsorbed state are assumed to have no barrier. An atom joins or leaves a solid, with no barrier, as a bare adatom. On a flat face a lone one usually lies well above the solid, so the last ligand may leave more easily at a real step or island. A metal atom can also do so with one of the face's O, as at a kink, and in a further run with one halogen. Either can give etching, which may or may not be real. Where DFT's layers of a compound film's own elements, or of Al or Zn, gather into islands, atoms also pass straight between those and the solids, which can speed etching as well as growth, though a step's values are a lone adatom's. Other atoms first have to leave theirs.", "simulation": "Our own mean-field rate equations, with 15 sites a nm² and nothing fitted to measurements, ran from the clean face for up to 100 cycles. Residues can go on building up for thousands, so even a growth that isn't marked as still changing may later fall, or stop. By-products never return, one with a metal, Si or B but no C or H leaves no faster than its vapour pressure in that functional allows (where it isn't also a reactant, and the calculated solids and 100 Pa of O2 can make it up; RPBE's is often many powers of ten above the others', and can give false etching), and the face keeps its structure. In a cycle, residues stay on top and block the face, and a solid that their chemical potentials favour is only noted. The precursor was also run by itself, on the steps that all its cycles on this face share, and once more with its metal's carbides, nitrides, oxides and phosphides free to grow and one atomic layer of the film within reach. Any carbon of its own can also become graphite, with no barrier, in a third such run, and in no other. In those three its own O, and its N except on a nitride, are crowded as its other fragments are. No other solid has a surface of its own, so the model can miss the growth of an oxide that ends a real window. The cycles ended sooner only where they repeated exactly, or were very slow to integrate. Any others are marked as still changing if their deposit varied by over 5% plus 0.005 atoms a nm² in the last 30, unless they swing. A swing's mean can depend on the time steps. Bare foreign adatoms that are under 1e-20 a site name no solid, unless the face also holds islands of them, or bare carbon chains.", "crowding": "A fragment's binding weakens as in DFT's layers of it, or of one with the same two or more atoms other than H, and steeply beyond the densest, which a small cell can make too sharp for a large ligand. Any other, and NH3, is raised by the layer's spreading pressure times its van der Waals footprint, and if it's volatile by at most its binding. Any attraction in DFT's layers is left out, unless single atoms gather into islands. A gas with a calculated vapour pressure counts as volatile above 1e-4 Pa, a sharp switch that can itself start or stop the growth. Only this cycle's own layers lend their curves, so another cycle on this face may crowd the same fragment differently. A molecule that may lie on top of the layer takes almost no room, so one that evaporates slowly can pile up past a layer. A metal complex's saddle is raised as its reactants are, and any other by the mean of its two sides. There are no hydrogen bonds between unlike species, so NH3 and H2O are hindered too much. In 5678 of our rev-vdW-DF2 calculations of a fragment or a saddle in a layer of another, made after this rule was chosen, the mean rise was 0.52 eV, and 0.80 eV by this rule, whose mean error was 0.50 eV (77% of the rises' mean size). 40% of those layers were of O, CO, Cl or F, and 75% on pure metals. A full layer can jam, since a step's products need their whole size in it, which can give a false lack of growth. Growth can be very sensitive to those sizes: making one residue 7% smaller cut one cycle's a hundredfold, and giving fragments that differ only in H their own sizes, in place of one, moved some onsets by over 200 K, in several functionals alike. The model also assumes that H crowds only H, that bare metal atoms crowd only each other, that a co-reactant's own O, N, halogen, Si, B, Al or Zn species crowd only each other (but for O beside a halide or oxide precursor), and that all the rest crowd each other. In DFT's layers those groups do crowd each other. The assumption stands in for a real layer's defects and for reactions on top of it, so the groups' amounts can add up to more than a real face holds. One further run has a single group. Where a layer was calculated in two cells, and its lone fragment binds more strongly in the wider one than in the narrower, that gain is left out, as is any smaller repulsion."}, "checks_against_measurements": ["This model missed our pass mark against published processes (70% of each outcome right, and temperatures within 50 K, better than guessing their median and 75% in order). So did an earlier version, whose cases guided its changes. It ran at its own doses, on flat faces, and is fitted to no case, but wasn't built blind to any. Growth counted, self-limited or not, at any temperature that the paper tried, unless one foreign solid stayed favoured. The figures are rev-vdW-DF2's. Its new cases are too few for a pass. Of 6 processes that grew the metal, it grew it in 3, but all of those are just old cases with one more dose. In 6 that grew an oxide or a nitride, it grew no metal, but nothing else either. For 7 precursors, its temperatures of decomposition were a mean 219 K from the published ones (42% of the absolute temperature; +162 K with its sign), or 120 K (23%; +40 K) if their carbon can become graphite, against 85 K for guessing their median. Many of the published ones are only upper bounds, and one is disputed. On the old cases, which are no test of the changes, it grew the metal in 19 of the 24 that did (RPBE in 4, and rev-vdW-DF2 in 2 if every adsorbate crowds every other), and wrongly in 3 of the 11 that didn't. It was off by 78 K (16%; +58 K) in 18 lowest reported temperatures of growth, against 47 K for guessing, and by 267 K (50%; +255 K) in 8 of decomposition, or 126 K (24%; +37 K) with graphite, against 86 K. Temperatures outside 50 to 650 °C count as those ends, and without graphite 9 of the 15 precursors didn't decompose below 650 °C. Most of the processes that grew the metal burn the ligands of Ru, Rh or Ir, and none confirms the model's growth from a chloride, or of a silicide or an aluminide.", "Against the tabulated enthalpies of 26 whole reactions of 12 precursors (halides, carbonyls and RuO₄), for each molecule of precursor, the mean absolute error was 1.57 eV (47% of the mean size) in rev-vdW-DF2, 1.59 (47%) in r²SCAN+rVV10, 1.94 (57%) in optB88-vdW and 1.76 (52%) in RPBE. Every one was too far uphill in every method, so the methods' spread doesn't show this error. VASP repeated three of them in all but RPBE, and was a further 0.05 to 0.36 eV uphill (2% to 13% of the error). In rev-vdW-DF2, 93 differences between them of over 0.3 eV (5.1 on average) were 15% off, and 95% had the right sign. So rev-vdW-DF2 missed our pass mark (0.5 eV and 15%). For 3 that burn two precursors' ligands, the mean absolute error was 5.53 eV (8.9% of the mean size) in rev-vdW-DF2, 4.46 (7.1%) in r²SCAN+rVV10, 5.67 (9.1%) in optB88-vdW and 4.88 (7.8%) in RPBE. So rev-vdW-DF2 missed our pass mark (the same).", "Against 15 barriers of small molecules on Ru, Rh, Ir and NiAl, derived from measurements (three are those of functionals that match molecular beams, one of them RPBE), the mean absolute error was 0.41 eV (46% of the mean size) in rev-vdW-DF2, 0.50 (55%) in r²SCAN+rVV10, 0.35 (39%) in optB88-vdW and 0.16 (18%) in RPBE. On average rev-vdW-DF2 put the 7 from the gas 0.56 eV (77%) too low, the 5 splittings on the surface 0.29 eV (31%) too low and the 3 recombinations 0.28 eV (22%) too high. In rev-vdW-DF2, 29 differences between them of over 0.2 eV (0.87 on average) were 58% off, and 86% had the right sign. So rev-vdW-DF2 missed our pass mark (0.2 eV and 25%, with differences under 50% off and 85% right in sign). RPBE met it. Trends between faces are barely tested. No measured case had a halogen, a precursor or a large ligand, or was on Mo or a silicide.", "Against 9 binding energies of H, O and small molecules on Ru, Rh and Ir, derived from measurements, the mean absolute error was 0.33 eV (29% of the mean size) in rev-vdW-DF2, 0.49 (43%) in r²SCAN+rVV10, 0.33 (29%) in optB88-vdW and 0.29 (25%) in RPBE. In rev-vdW-DF2, all of them were too strong. RPBE's error is mostly that of NH₃ and two alkanes, which it binds too weakly or not at all. In rev-vdW-DF2, 7 differences between them of over 0.2 eV (0.61 on average) were 25% off, and 100% had the right sign. So rev-vdW-DF2 missed our pass mark (0.2 eV and 25%, with differences under 50% off and 85% right in sign). Trends between faces are barely tested. No measured case had a halogen, a precursor or a large ligand, or was on Mo or a compound."], "this_network": {"fragments": 79, "steps": {"with a saddle": 104, "with no saddle on their lowest proposed path": 1, "with an estimated top": 3}, "layers": 14}, "how_steps_are_given": "Each functional's list is the reaction energy and the barrier (electronic, in eV), and log10 of the rate constant per second at 200, 300 and 400 °C. All are for the bare face, and count from reactants that lie apart, so crowding changes them. A rate is the constant times each reactant's coverage, and a landing's is for one site at its dose's pressure. The bonds and the prefactor are rev-vdW-DF2's, and the prefactor goes with the electronic barrier at 300 °C. The lists of fastest steps rank only scissions, chosen transfers and desorption, and not additions or most other reverse steps, which may be faster.", "cycle": {"simulation": "rev-vdW-DF2's at 400 °C", "outcome": "self-limited growth, with solid C favoured", "its mean cycle's balance for each Ir atom, to two figures, without traces but with side reactions, which an endless supply of gas can make huge": "Ir(cod)Cp(g) + 320000 N2H4(g) → Ir(s) + 0.4 C2H2(g) + 18000 NHNH(g) + 12 HCN(g) + 570000 H2(g) + 280000 N2(g) + 36000 NH3(g)", "route": "One closed route along that cycle's net flows, for one unit of Ir. Others run beside it, so its net reaction needn't be the balance.", "net": {"reaction": "Ir(cod)Cp(g) + 13/2 N2H4(g) → Ir(s) + 13 HCN(g) + 15 H2(g)", "electronic energy, and free energy at 200, 300 and 400 °C with each gas at 1 bar, in eV": {"rev-vdW-DF2": [15.08, -3.08, -6.0, -8.96], "r²SCAN+rVV10": [17.24, -0.91, -3.83, -6.8], "optB88-vdW": [13.69, -4.46, -7.38, -10.35], "RPBE": [12.34, -5.81, -8.73, -11.7]}, "agreement": "The functionals agree on the sign at 300 °C, where they differ by up to 4.90 eV, or 76% of its mean size.", "by_other_methods": {"about": "Enthalpy at 298 K, partly from measurement. The gases and the solid's free atoms are in each method, in Gaussians, with rev-vdW-DF2's vibrations. The atoms condense by their elements' measured enthalpies of sublimation (CRC Handbook, 2000), and a compound forms from its elements in rev-vdW-DF2. It has no spin–orbit coupling, whose lowering of a heavy atom would put deposition further downhill. No rate or simulation uses it. Against the tabulated enthalpies of 12 reductions of gaseous halides and oxides by H₂, the mean absolute error was 0.46 eV (20% of the mean size) in ωB97M-V, 0.55 (23%) in ωB97M(2) and 0.35 (15%) in CCSD(T). So ωB97M-V missed our pass mark (0.5 eV and 15%). On the 26 reactions by which the slabs' methods were checked, the mean absolute error was 0.72 eV (21% of the mean size) in ωB97M-V, 0.85 (25%) in ωB97M(2) and 0.32 (9.4%) in CCSD(T). On the 3 that burn ligands, the mean absolute error was 1.68 eV (2.7% of the mean size) in ωB97M-V, 1.68 (2.7%) in ωB97M(2) and 0.32 (2.1%) in CCSD(T) (on the 1 that gave a value). No scored case had Rh or Ir.", "enthalpy_at_25_°C_eV": {"CCSD(T)": 9.08, "ωB97M-V": 10.92, "ωB97M(2)": 10.42}}}, "doses": [{"dose": "Ir(cod)Cp", "sum": "Ir(cod)Cp(g) → Ir(s) + CCHCHCHC* + 2 CCHCHC* + 5 H2(g)", "steps": [{"step": "Ir(cod)Cp(g) → Ir(cod)(Cp)*", "rev-vdW-DF2": [-1.22, 0.0, 3.6, 3.6, 3.5], "r²SCAN+rVV10": [-1.56, 0.0, 3.6, 3.6, 3.5], "optB88-vdW": [-1.28, 0.0, 3.6, 3.6, 3.5], "RPBE": [0.5, 0.5, -6.6, -5.7, -4.9]}, {"step": "Ir(cod)(Cp)* → Ir(cyclo[CCHCHCHCH])(cod)* + H*", "rev-vdW-DF2": [-2.82, 0.0, 12.9, 12.8, 12.8], "r²SCAN+rVV10": [-3.14, 0.0, 13.0, 12.9, 12.9], "optB88-vdW": [-2.65, 0.01, 12.8, 12.8, 12.8], "RPBE": [-1.84, 0.04, 12.5, 12.5, 12.6], "bonds_at_the_saddle": "C–H 1.34 Å", "log10_prefactor": 12.9}, {"step": "Ir(cyclo[CCHCHCHCH])(cod)* → Ir(cod)* + cyclo[CCHCHCHCH]*", "rev-vdW-DF2": [0.53, 0.65, 6.7, 7.9, 8.7], "r²SCAN+rVV10": [0.52, 0.68, 6.4, 7.7, 8.5], "optB88-vdW": [0.52, 0.54, 7.9, 8.8, 9.5], "RPBE": [0.31, 0.46, 8.7, 9.6, 10.1], "bonds_at_the_saddle": "Ir–C 2.81 Å", "log10_prefactor": 13.6}, {"step": "Ir(cod)* → Ir(cyclo[CCH2CH2CHCHCH2CH2CH])* + H*", "rev-vdW-DF2": [-0.17, 0.68, 6.3, 7.3, 8.0], "r²SCAN+rVV10": [-0.32, 0.57, 7.5, 8.2, 8.8], "optB88-vdW": [-0.05, 0.84, 4.6, 5.8, 6.7], "RPBE": [0.31, 1.16, 1.1, 3.0, 4.3], "bonds_at_the_saddle": "C–H 1.44 Å", "log10_prefactor": 13.2}, {"step": "Ir(cyclo[CCH2CH2CHCHCH2CH2CH])* → Ir* + cyclo[CCH2CH2CHCHCH2CH2CH]*", "note": "Its top is the highest of several saddles.", "rev-vdW-DF2": [1.13, 1.83, -5.1, -1.8, 0.5], "r²SCAN+rVV10": [1.2, 1.95, -6.4, -2.9, -0.4], "optB88-vdW": [1.15, 1.72, -4.0, -0.9, 1.3], "RPBE": [1.54, 1.99, -6.8, -3.2, -0.7], "bonds_at_the_saddle": "Ir–C 2.68 Å", "log10_prefactor": 14.2}, {"step": "cyclo[CCH2CH2CHCHCH2CH2CH]* → cyclo[CCH2CH2CHCCH2CH2CH]* + H*", "rev-vdW-DF2": [-0.47, 0.14, 12.6, 12.7, 12.7], "r²SCAN+rVV10": [-0.57, 0.07, 13.0, 13.1, 13.1], "optB88-vdW": [-0.37, 0.25, 11.4, 11.7, 11.8], "RPBE": [-0.28, 0.3, 10.9, 11.2, 11.5], "bonds_at_the_saddle": "C–H 1.40 Å", "log10_prefactor": 13.9}, {"step": "cyclo[CCH2CH2CHCCH2CH2CH]* → cyclo[CCH2CH2CHCCHCH2CH]* + H*", "rev-vdW-DF2": [-0.38, 0.32, 10.5, 11.0, 11.3], "r²SCAN+rVV10": [-0.43, 0.3, 10.7, 11.1, 11.4], "optB88-vdW": [-0.33, 0.41, 9.6, 10.2, 10.7], "RPBE": [-0.3, 0.4, 9.7, 10.3, 10.7], "bonds_at_the_saddle": "C–H 1.51 Å", "log10_prefactor": 13.8}, {"step": "cyclo[CCH2CH2CHCCHCH2CH]* → cyclo[CCCH2CH2CCHCH2CH]* + H*", "rev-vdW-DF2": [-0.29, 0.32, 10.6, 11.1, 11.4], "r²SCAN+rVV10": [-0.42, 0.21, 11.7, 12.0, 12.2], "optB88-vdW": [-0.24, 0.41, 9.7, 10.3, 10.8], "RPBE": [-0.27, 10.2, 10.8, 11.2], "bonds_at_the_saddle": "C–H 1.46 Å", "log10_prefactor": 13.9}, {"step": "cyclo[CCCH2CH2CCHCH2CH]* → cyclo[CCCH2CH2CCCH2CH]* + H*", "rev-vdW-DF2": [-0.07, 0.69, 6.9, 8.0, 8.8], "r²SCAN+rVV10": [-0.18, 0.62, 7.6, 8.6, 9.3], "optB88-vdW": [-0.02, 0.77, 6.0, 7.3, 8.2], "RPBE": [-0.04, 0.74, 6.3, 7.5, 8.4], "bonds_at_the_saddle": "C–H 1.39 Å", "log10_prefactor": 14.0}, {"step": "cyclo[CCCH2CH2CCCH2CH]* → CCH2CH2CCCH2CHC*", "rev-vdW-DF2": [-0.8, 1.03, 2.8, 4.6, 5.9], "r²SCAN+rVV10": [-0.93, 1.01, 2.9, 4.7, 6.0], "optB88-vdW": [-0.78, 1.07, 2.3, 4.3, 5.6], "RPBE": [-0.93, 1.03, 2.8, 4.6, 5.9], "bonds_at_the_saddle": "C–C 1.93 Å", "log10_prefactor": 13.6}, {"step": "CCH2CH2CCCH2CHC* → CCH2CH2CCCHCHC* + H*", "rev-vdW-DF2": [0.07, 1.09, 3.6, 5.4, 6.6], "r²SCAN+rVV10": [0.11, 1.2, 2.4, 4.3, 5.7], "optB88-vdW": [0.02, 1.11, 3.4, 5.1, 6.4], "RPBE": [0.02, 1.12, 3.2, 5.0, 6.3], "bonds_at_the_saddle": "C–H 1.46 Å", "log10_prefactor": 14.9}, {"step": "CCH2CH2CCCHCHC* → CCH2CH2C* + CCHCHC*", "rev-vdW-DF2": [-0.35, 1.54, -2.4, 0.3, 2.3], "r²SCAN+rVV10": [-0.51, 1.61, -3.2, -0.3, 1.7], "optB88-vdW": [-0.17, 1.6, -3.1, -0.3, 1.8], "RPBE": [-0.23, 1.59, -3.0, -0.1, 1.9], "bonds_at_the_saddle": "C–C 1.94 Å", "log10_prefactor": 13.9}, {"step": "cyclo[CCHCHCHCH]* → CHCHCHCHC*", "rev-vdW-DF2": [-0.77, 0.88, 4.1, 5.6, 6.8], "r²SCAN+rVV10": [-0.87, 0.86, 4.3, 5.9, 7.0], "optB88-vdW": [-0.73, 0.92, 3.6, 5.3, 6.5], "RPBE": [-0.75, 0.9, 3.9, 5.5, 6.7], "bonds_at_the_saddle": "C–C 2.00 Å", "log10_prefactor": 13.4}, {"step": "CHCHCHCHC* → CCHCHCHC* + H*", "rev-vdW-DF2": [-0.17, 0.52, 9.1, 9.9, 10.5], "r²SCAN+rVV10": [-0.21, 0.49, 9.4, 10.2, 10.7], "optB88-vdW": [-0.2, 0.55, 8.8, 9.7, 10.3], "RPBE": [-0.25, 0.49, 9.4, 10.1, 10.7], "bonds_at_the_saddle": "C–H 1.32 Å", "log10_prefactor": 14.4}, {"step": "CCH2CH2C* → CCH2CHC* + H*", "rev-vdW-DF2": [0.28, 0.99, 3.7, 5.4, 6.5], "r²SCAN+rVV10": [0.16, 0.93, 4.4, 5.9, 6.9], "optB88-vdW": [0.35, 1.08, 2.8, 4.6, 5.9], "RPBE": [0.43, 1.15, 2.1, 4.0, 5.3], "bonds_at_the_saddle": "C–H 1.63 Å", "log10_prefactor": 14.1}, {"step": "CCH2CHC* → CCHCHC* + H*", "rev-vdW-DF2": [-0.14, 0.8, 5.8, 7.1, 8.0], "r²SCAN+rVV10": [-0.23, 0.75, 6.4, 7.6, 8.4], "optB88-vdW": [-0.08, 0.9, 4.8, 6.2, 7.3], "RPBE": [-0.02, 0.93, 4.5, 6.0, 7.0], "bonds_at_the_saddle": "C–H 1.47 Å", "log10_prefactor": 14.1}, {"step": "2 H* → H2*", "times": "5", "rev-vdW-DF2": [0.96, 1.01, 4.0, 6.0, 7.3], "r²SCAN+rVV10": [1.18, 1.19, 2.2, 4.4, 6.0], "optB88-vdW": [0.88, 0.95, 4.7, 6.5, 7.8], "RPBE": [0.77, 0.93, 4.9, 6.7, 7.9], "bonds_at_the_saddle": "H–H 0.76 Å", "log10_prefactor": 14.9}, {"step": "H2* → H2(g)", "times": "5", "rev-vdW-DF2": [0.05, 0.05, 11.1, 11.0, 11.0], "r²SCAN+rVV10": [0.06, 0.06, 11.0, 10.9, 10.9], "optB88-vdW": [0.06, 0.06, 11.0, 10.9, 10.9], "RPBE": [-0.02, 0.0, 11.8, 11.6, 11.5], "log10_prefactor": 11.4}, {"step": "Ir* → Ir(s)", "reaction_energy_eV": {"rev-vdW-DF2": -1.83, "r²SCAN+rVV10": -1.93, "optB88-vdW": -1.73, "RPBE": -1.72}}]}, {"dose": "N2H4", "sum": "CCHCHCHC* + 2 CCHCHC* + 13/2 N2H4(g) → 13 HCN(g) + 10 H2(g)", "steps": [{"step": "N2H4(g) → N2H4*", "times": "13/2", "rev-vdW-DF2": [-1.73, 0.0, 5.2, 5.1, 5.1], "r²SCAN+rVV10": [-1.99, 0.0, 5.2, 5.1, 5.1], "optB88-vdW": [-1.65, 0.0, 5.2, 5.1, 5.1], "RPBE": [-0.74, 0.0, 5.2, 5.1, 5.1]}, {"step": "N2H4* → NH2NH* + H*", "times": "13/2", "rev-vdW-DF2": [-0.33, 0.69, 7.1, 8.1, 8.8], "r²SCAN+rVV10": [-0.4, 0.74, 6.6, 7.7, 8.4], "optB88-vdW": [-0.3, 0.71, 6.9, 7.9, 8.6], "RPBE": [-0.24, 0.72, 6.8, 7.8, 8.5], "bonds_at_the_saddle": "N–H 1.47 Å", "log10_prefactor": 14.1}, {"step": "NH2NH* → NH2* + NH*", "times": "13/2", "rev-vdW-DF2": [-1.06, 0.65, 7.7, 8.7, 9.5], "r²SCAN+rVV10": [-1.12, 0.77, 6.4, 7.7, 8.6], "optB88-vdW": [-1.07, 0.61, 8.1, 9.1, 9.8], "RPBE": [-1.03, 0.63, 7.9, 8.9, 9.7], "bonds_at_the_saddle": "N–N 2.04 Å", "log10_prefactor": 14.5}, {"step": "NH2* → NH* + H*", "times": "13/2", "rev-vdW-DF2": [-0.21, 1.04, 3.8, 5.5, 6.6], "r²SCAN+rVV10": [-0.25, 1.05, 3.7, 5.4, 6.6], "optB88-vdW": [-0.19, 1.1, 3.2, 5.0, 6.2], "RPBE": [-0.15, 1.13, 2.9, 4.7, 6.0], "bonds_at_the_saddle": "N–H 1.36 Å", "log10_prefactor": 14.6}, {"step": "NH* → H* + N*", "times": "13", "rev-vdW-DF2": [0.21, 1.19, 2.1, 4.1, 5.5], "r²SCAN+rVV10": [0.14, 1.21, 2.0, 4.0, 5.4], "optB88-vdW": [0.23, 1.24, 1.6, 3.7, 5.1], "RPBE": [0.23, 1.2, 2.1, 4.1, 5.5], "bonds_at_the_saddle": "N–H 1.41 Å", "log10_prefactor": 14.6}, {"step": "CCHCHCHC* + H* → CHCHCHCHC*", "rev-vdW-DF2": [0.17, 0.69, 4.9, 6.2, 7.1], "r²SCAN+rVV10": [0.21, 0.7, 4.9, 6.1, 7.0], "optB88-vdW": [0.2, 0.75, 4.3, 5.7, 6.7], "RPBE": [0.25, 0.75, 4.3, 5.7, 6.7], "bonds_at_the_saddle": "C–H 1.32 Å", "log10_prefactor": 12.3}, {"step": "CHCHCHCHC* → CHCHCHC* + CH*", "rev-vdW-DF2": [-0.05, 1.13, 2.0, 4.0, 5.5], "r²SCAN+rVV10": [-0.13, 1.17, 1.5, 3.6, 5.1], "optB88-vdW": [0.01, 1.12, 2.1, 4.1, 5.5], "RPBE": [-0.06, 1.06, 2.8, 4.7, 6.0], "bonds_at_the_saddle": "C–C 1.88 Å", "log10_prefactor": 14.0}, {"step": "CHCHCHC* → CHCHC* + CH*", "times": "3", "rev-vdW-DF2": [-0.22, 0.89, 4.4, 6.0, 7.1], "r²SCAN+rVV10": [-0.3, 0.92, 4.0, 5.7, 6.8], "optB88-vdW": [-0.18, 0.94, 3.8, 5.5, 6.7], "RPBE": [-0.19, 0.93, 3.9, 5.6, 6.7], "bonds_at_the_saddle": "C–C 1.95 Å", "log10_prefactor": 13.7}, {"step": "CHCHC* → CHC* + CH*", "times": "3", "rev-vdW-DF2": [0.0, 1.27, 0.6, 2.9, 4.5], "r²SCAN+rVV10": [-0.08, 1.32, 0.2, 2.5, 4.1], "optB88-vdW": [0.05, 1.3, 0.4, 2.7, 4.3], "RPBE": [0.01, 1.29, 0.5, 2.8, 4.4], "bonds_at_the_saddle": "C–C 2.00 Å", "log10_prefactor": 14.1}, {"step": "CHC* → CH* + C*", "times": "3", "rev-vdW-DF2": [-0.72, 0.72, 5.1, 6.4, 7.3], "r²SCAN+rVV10": [-0.79, 0.73, 5.1, 6.4, 7.3], "optB88-vdW": [-0.68, 0.74, 5.0, 6.3, 7.2], "RPBE": [-0.65, 0.76, 4.8, 6.1, 7.1], "bonds_at_the_saddle": "C–C 2.29 Å", "log10_prefactor": 12.8}, {"step": "CH* → C* + H*", "times": "10", "rev-vdW-DF2": [0.47, 1.1, 2.6, 4.5, 5.8], "r²SCAN+rVV10": [0.37, 1.05, 3.2, 4.9, 6.2], "optB88-vdW": [0.5, 1.17, 1.9, 3.9, 5.3], "RPBE": [0.54, 1.17, 1.9, 3.9, 5.3], "bonds_at_the_saddle": "C–H 1.53 Å", "log10_prefactor": 14.2}, {"step": "CCHCHC* + H* → CHCHCHC*", "times": "2", "rev-vdW-DF2": [0.28, 0.6, 6.7, 7.8, 8.5], "r²SCAN+rVV10": [0.63, 6.4, 7.5, 8.3], "optB88-vdW": [0.21, 0.64, 6.3, 7.4, 8.2], "RPBE": [0.22, 0.61, 6.5, 7.7, 8.4], "bonds_at_the_saddle": "C–H 1.46 Å", "log10_prefactor": 13.0}, {"step": "C* + N* → CN*", "times": "13", "rev-vdW-DF2": [0.52, 2.03, -7.8, -4.0, -1.4], "r²SCAN+rVV10": [0.6, 2.18, -9.3, -5.3, -2.5], "optB88-vdW": [0.37, 2.03, -7.7, -4.0, -1.4], "RPBE": [0.28, 1.96, -7.0, -3.4, -0.8], "bonds_at_the_saddle": "C–N 1.79 Å", "log10_prefactor": 13.8}, {"step": "CN* + H* → HCN*", "times": "13", "rev-vdW-DF2": [-0.1, 0.95, 2.7, 4.4, 5.6], "r²SCAN+rVV10": [0.01, 1.07, 1.4, 3.3, 4.7], "optB88-vdW": [-0.05, 1.04, 1.8, 3.6, 4.9], "RPBE": [-0.02, 1.02, 2.0, 3.8, 5.1], "bonds_at_the_saddle": "C–H 1.32 Å", "log10_prefactor": 12.8}, {"step": "HCN* → HCN(g)", "times": "13", "rev-vdW-DF2": [1.42, 1.42, 2.4, 5.0, 6.7], "r²SCAN+rVV10": [1.67, 1.67, -0.2, 2.8, 4.9], "optB88-vdW": [1.27, 1.27, 3.9, 6.2, 7.8], "RPBE": [0.67, 0.67, 10.3, 11.5, 12.3], "log10_prefactor": 17.4}, {"step": "2 H* → H2*", "times": "10", "values": "as above"}, {"step": "H2* → H2(g)", "times": "10", "values": "as above"}]}]}, "competing_reactions": {"fastest_steps_of_each_reactant_and_ligand": {"Ir(cod)(Cp)*": [{"step": "Ir(cod)(Cp)* → Ir(cyclo[CCHCHCHCH])(cod)* + H*", "values": "as above"}, {"step": "Ir(cod)(Cp)* → Ir(cyclo[CCH2CH2CHCHCH2CH2CH])(Cp)* + H*", "rev-vdW-DF2": [-2.67, 9.7, 10.1, 10.4], "r²SCAN+rVV10": [-3.0, 0.2, 11.5, 11.6, 11.6], "optB88-vdW": [-2.5, 0.62, 7.0, 7.9, 8.5], "RPBE": [-1.42, 1.46, -2.0, 0.5, 2.2], "bonds_at_the_saddle": "C–H 1.35 Å", "log10_prefactor": 13.3}, {"step": "Ir(cod)(Cp)* → Ir(cod)Cp(g)", "rev-vdW-DF2": [1.22, 1.22, 4.9, 7.2, 8.8], "r²SCAN+rVV10": [1.56, 1.56, 1.3, 4.2, 6.2], "optB88-vdW": [1.28, 1.28, 4.2, 6.6, 8.3], "RPBE": [-0.5, 0.0, 13.0, 13.1, 13.1], "log10_prefactor": 17.9}], "N2H4*": [{"step": "N2H4* → 2 NH2*", "rev-vdW-DF2": [-1.17, 0.23, 11.1, 11.4, 11.6], "r²SCAN+rVV10": [-1.27, 0.32, 10.1, 10.6, 10.9], "optB88-vdW": [-1.18, 0.18, 11.5, 11.8, 12.0], "RPBE": [-1.12, 0.2, 11.4, 11.6, 11.8], "bonds_at_the_saddle": "N–N 1.89 Å", "log10_prefactor": 13.4}, {"step": "N2H4* → NH2NH* + H*", "values": "as above"}, {"step": "N2H4* → N2H4(g)", "rev-vdW-DF2": [1.73, 1.73, -0.2, 2.8, 4.9], "r²SCAN+rVV10": [1.99, 1.99, -3.1, 0.4, 2.9], "optB88-vdW": [1.65, 1.65, 0.6, 3.5, 5.4], "RPBE": [0.74, 0.74, 10.3, 11.4, 12.2], "log10_prefactor": 18.0}], "cod*": [{"step": "cod* → cyclo[CCH2CH2CHCHCH2CH2CH]* + H*", "rev-vdW-DF2": [-0.43, 0.13, 12.6, 12.6, 12.6], "r²SCAN+rVV10": [-0.46, 0.09, 13.0, 12.9, 12.9], "optB88-vdW": [-0.35, 0.25, 11.3, 11.5, 11.7], "RPBE": [-0.35, 0.22, 11.5, 11.8, 11.9], "bonds_at_the_saddle": "C–H 1.46 Å", "log10_prefactor": 13.7}, {"step": "cod* → cod(g)", "rev-vdW-DF2": [2.07, 2.07, -2.9, 0.9, 3.6], "r²SCAN+rVV10": [2.54, 2.54, -7.9, -3.2, 0.1], "optB88-vdW": [1.95, 1.95, -1.6, 2.0, 4.5], "RPBE": [-0.05, 0.0, 13.0, 13.1, 13.1], "log10_prefactor": 19.2}], "(Cp)*": [{"step": "(Cp)* → cyclo[CCHCHCHCH]* + H*", "rev-vdW-DF2": [0.6, 1.15, 2.8, 4.7, 6.0], "r²SCAN+rVV10": [0.56, 1.15, 2.8, 4.7, 6.0], "optB88-vdW": [0.66, 1.21, 2.1, 4.1, 5.6], "RPBE": [0.68, 1.21, 2.2, 4.2, 5.6], "bonds_at_the_saddle": "C–H 1.57 Å", "log10_prefactor": 14.8}, {"step": "(Cp)* → CHCHCHCHCH*", "rev-vdW-DF2": [0.11, 1.13, 1.6, 3.7, 5.1], "r²SCAN+rVV10": [0.09, 1.17, 1.3, 3.4, 4.8], "optB88-vdW": [0.15, 1.19, 1.0, 3.2, 4.7], "RPBE": [0.19, 1.21, 0.9, 3.0, 4.5], "bonds_at_the_saddle": "C–C 2.02 Å", "log10_prefactor": 13.6}]}, "the_precursor_alone": {"about": "One dose and purge of the precursor on the clean face at 400 °C, in rev-vdW-DF2's simulation.", "gases_given_off_less_taken_up_per_nm2": {"H2(g)": 7.1, "Ir(cod)Cp(g)": -1.4}, "left_on_each_nm2": {"CCHCHC*": 2.6, "CCHCHCHC*": 1.4, "CCH2CH2CCCHCHC*": 0.14}, "one_of_its_routes": "Ir(cod)Cp(g) → Ir(s) + CCHCHCHC* + 2 CCHCHC* + 5 H2(g)", "steps": [{"step": "Ir(cod)Cp(g) → Ir(cod)(Cp)*", "values": "as above"}, {"step": "Ir(cod)(Cp)* → Ir(cyclo[CCHCHCHCH])(cod)* + H*", "values": "as above"}, {"step": "Ir(cyclo[CCHCHCHCH])(cod)* → Ir(cod)* + cyclo[CCHCHCHCH]*", "values": "as above"}, {"step": "Ir(cod)* → Ir(cyclo[CCH2CH2CHCHCH2CH2CH])* + H*", "values": "as above"}, {"step": "Ir(cyclo[CCH2CH2CHCHCH2CH2CH])* → Ir* + cyclo[CCH2CH2CHCHCH2CH2CH]*", "values": "as above"}, {"step": "cyclo[CCH2CH2CHCHCH2CH2CH]* → cyclo[CCH2CH2CHCCH2CH2CH]* + H*", "values": "as above"}, {"step": "cyclo[CCH2CH2CHCCH2CH2CH]* → cyclo[CCH2CH2CHCCHCH2CH]* + H*", "values": "as above"}, {"step": "cyclo[CCH2CH2CHCCHCH2CH]* → cyclo[CCCH2CH2CCHCH2CH]* + H*", "values": "as above"}, {"step": "cyclo[CCCH2CH2CCHCH2CH]* → cyclo[CCCH2CH2CCCH2CH]* + H*", "values": "as above"}, {"step": "cyclo[CCCH2CH2CCCH2CH]* → CCH2CH2CCCH2CHC*", "values": "as above"}, {"step": "CCH2CH2CCCH2CHC* → CCH2CH2CCCHCHC* + H*", "values": "as above"}, {"step": "CCH2CH2CCCHCHC* → CCH2CH2C* + CCHCHC*", "values": "as above"}, {"step": "cyclo[CCHCHCHCH]* → CHCHCHCHC*", "values": "as above"}, {"step": "CHCHCHCHC* → CCHCHCHC* + H*", "values": "as above"}, {"step": "CCH2CH2C* → CCH2CHC* + H*", "values": "as above"}, {"step": "CCH2CHC* → CCHCHC* + H*", "values": "as above"}, {"step": "2 H* → H2*", "times": "5", "values": "as above"}, {"step": "H2* → H2(g)", "times": "5", "values": "as above"}, {"step": "Ir* → Ir(s)", "values": "as above"}]}, "by_thermodynamics": {"about": "Each reactant's most favourable overall reaction by itself or with the film, whatever its rate, among the calculated solids and this network's gases, by rev-vdW-DF2's free energy at 300 °C.", "Ir(cod)Cp": {"reaction": "Ir(cod)Cp(g) → Ir(s) + 35/4 C(s) + 17/4 CH4(g)", "electronic energy, and free energy at 200, 300 and 400 °C with each gas at 1 bar, in eV": {"rev-vdW-DF2": [-5.72, -8.02, -8.45, -8.87], "r²SCAN+rVV10": [-5.9, -8.21, -8.64, -9.05], "optB88-vdW": [-5.9, -8.2, -8.63, -9.05], "RPBE": [-4.98, -7.28, -7.71, -8.12]}, "agreement": "The functionals agree on the sign at 300 °C, where they differ by up to 0.93 eV, or 11% of its mean size."}, "N2H4": {"reaction": "N2H4(g) → 2 H2(g) + N2(g)", "electronic energy, and free energy at 200, 300 and 400 °C with each gas at 1 bar, in eV": {"rev-vdW-DF2": [-0.21, -1.88, -2.13, -2.38], "r²SCAN+rVV10": [-0.06, -1.73, -1.98, -2.23], "optB88-vdW": [-0.34, -2.0, -2.25, -2.51], "RPBE": [-0.4, -2.07, -2.32, -2.57]}, "agreement": "The functionals agree on the sign at 300 °C, where they differ by up to 0.34 eV, or 16% of its mean size."}}, "decomposition_in_the_gas": {"method": "Single points in Gaussian bases in our DFT code, on PBE0-D3(BJ) structures, for the single steps that a search with the learned potential OrbMol-v2 found likeliest. Saddles have transition-state theory's rates, and bonds that break without one a ceiling, from rejoining at every collision. The rates are for 10 Pa of the vapour in 100 Pa of N2, and are forward ones alone, so less is lost where the products rejoin. Surfaces, chains and routes of several steps aren't counted, and can be far faster. Against 5 measured rates of silanes' and aluminium alkyls' eliminations at high pressure, the rates were off by a mean factor of 18.1 in ωB97M-V, 19.8 in PBE0-D3(BJ) and 86.0 in r²SCAN-D4. As free-energy barriers, in ωB97M-V, 8 differences between them of over 0.2 eV (0.68 on average) were 29% off, and 100% had the right sign. So ωB97M-V missed our pass mark (tenfold, with differences under 50% off and 85% right in sign). No transition metal's rate was checked, nor the slowing at low pressure. These rates aren't in the simulation.", "Ir(cod)Cp": {"fastest_at_400_°C": "Ir(cod)Cp → Ir(cyclo[CH2CH2CHCHCH2CHCHCH])Cp + H", "doubts": ["A cyclic diene can pass its hydrogens to the metal and on to another ligand, or lose them as H2, in several steps, which the total lacks."], "log10 of a ceiling on the calculated channels' forward rate per second at 200, 300 and 400 °C": {"ωB97M-V": [-25.0, -17.6, -12.3], "PBE0-D3(BJ)": [-23.2, -16.1, -11.0], "r²SCAN-D4": [-22.3, -15.3, -10.4], "ωB97M(2)": [-25.1, -17.7, -12.4]}}, "N2H4": {"fastest_at_400_°C": "N2H4 → 2 NH2", "doubts": ["The total lacks N2H4 → NHNH + H2, which has no rate but may be faster."], "log10 of a ceiling on the calculated channels' forward rate per second at 200, 300 and 400 °C": {"ωB97M-V": [-16.7, -11.6, -8.0], "PBE0-D3(BJ)": [-16.1, -11.1, -7.6], "r²SCAN-D4": [-13.5, -9.0, -5.9], "ωB97M(2)": [-16.8, -11.7, -8.1], "CCSD(T)": [-15.6, -10.7, -7.3]}}}}, "simulated_growth": {"about": "Simulated every 25 °C. Growth is the metal's atoms a nm² in the last cycle, and counts from 0.15. It's unlimited, as in chemical vapour deposition, if it's over 30 or if a dose of the precursor by itself still deposits over a quarter as much after 200 to 1,900 s of it, on the shared steps, which lack any traps or routes that this cycle's add. That deposit may then still be changing, by tenfold or more. What one reactant deposits otherwise is named at about that share, and etching is a net loss of the metal. Such rates assume an endless supply of gas. Self-limited growth needn't be saturated, since the cycle may clear the residues that stop a reactant by itself. A window is where growth is self-limited, the metal's share of the deposit is within 9 at.% of the film's, the precursor doesn't go on depositing with its residues, and no foreign solid is named. One is named only if it's favoured at the end of every dose (in unlimited growth, of the precursor's), among the elements and the incomplete set of compounds, nearly all binary, that were calculated. The face also has to hold over one atom a nm² of each of its foreign elements, even if only in whole ligands, so a solid may be favoured within a window too. Of several, the one that gains most for each of its atoms is named, though another may be more stable. Where the cycles swing, and no solid passes that test in all of them, one that passes it in over half of them is named. All four functionals put every checked deposition from a halide, a carbonyl or RuO4 too far uphill, by about half of its enthalpy's mean size, so a lack of growth, or etching, may be false even where they agree.", "doubt": "The precursor's carbon has no sink in the model's main runs, so any that stays shuts the face, and limits the growth by assumption. A lack of deposition by the precursor alone, or a window's upper end, is therefore no sign that it's stable. In the other limit, if its carbon can also become graphite with no barrier, which may be too easy, the precursor alone first goes on depositing at 450 °C in rev-vdW-DF2. Only bare C atoms and chains become graphite, so any other fragments can jam the face, and delay that by over 100 K. At 400 °C in rev-vdW-DF2; 400 °C in optB88-vdW the cycles don't settle, but swing, and their mean is given. Such swings need the model's uniform layer, and may not be real. Near or below the simulated amounts of NH*, DFT's layers rebuild the face or react, so their saturation is unsure, and a real face may go on reacting.", "rev-vdW-DF2": {"outcomes": {"50 to 75 °C": "no growth of Ir", "100 to 375 °C": "no growth of Ir, with solid C favoured", "400 °C": "self-limited growth, with solid C favoured", "425 to 650 °C": "self-limited growth"}, "°C": [100, 150, 200, 250, 300, 350, 400], "Ir in a cycle": [0, 0, 0, 0.0058, 0, 0, 0.48], "Ir from the precursor alone, with no sink for its carbon": [0, 0, 0, 0.0053, 0.0059, 0, 0], "Ir from the precursor alone, if its residues can form solids, and its carbon graphite, with no barrier": [0, 0, 0, 0.0053, 0.0059, 0, 0], "where_the_layer_swings_from_cycle_to_cycle_so_that_the_last_ones'_mean_is_given": "400 °C", "C left in broken ligands by its first dose": [8.3, 8.4, 8.6, 11, 17, 19, 19], "at_375_°C_where_the_cycles_give_no_growth": {"left_on_each_nm2": {"N*": 4.8, "CCHCHC*": 4.4}, "most_limiting_step": "N2H4* → NH2NH* + H*, in the dose and purge of N2H4. Its barrier on the bare face is 0.69 eV. Made ten times faster both ways, it raises the growth a few cycles later from 0.00093 to 0.0063, the most of 52 tried that pile up no residue. Over the last 20 of 200 more cycles the mean growth is 0.0061 with that haste, and 0.00093 without."}}, "r²SCAN+rVV10": {"outcomes": {"50 to 100 °C": "no growth of Ir", "125 to 425 °C": "no growth of Ir, with solid C favoured", "450 °C": "self-limited growth, with solid C favoured", "475 to 650 °C": "self-limited growth"}, "°C": [100, 150, 200, 250, 300, 350, 400], "Ir in a cycle": [0, 0, 0, 0, 0, 0, 0.0082], "Ir from the precursor alone, with no sink for its carbon": [0, 0, 0, 0, 0.0072, 0, 0], "Ir from the precursor alone, if its residues can form solids, and its carbon graphite, with no barrier": [0, 0, 0, 0, 0.0072, 0, 0], "where_the_layer_swings_from_cycle_to_cycle_so_that_the_last_ones'_mean_is_given": "425 to 450 °C", "C left in broken ligands by its first dose": [8.4, 8.5, 8.6, 11, 19, 20, 20], "at_400_°C_where_the_cycles_give_no_growth": {"left_on_each_nm2": {"N*": 5.2, "CCHCHC*": 4.3}, "most_limiting_step": "NH2* + N* → NH2N*, in the dose and purge of N2H4. Its barrier on the bare face is 1.86 eV. Made ten times faster both ways, it raises the growth a few cycles later from 0.0082 to 0.034, the most of 42 tried that pile up no residue. Over the last 20 of 200 more cycles the mean growth is 0.084 with that haste, and 0.0082 without."}}, "optB88-vdW": {"outcomes": {"50 to 75 °C": "no growth of Ir", "100 to 400 °C": "no growth of Ir, with solid C favoured", "425 °C": "self-limited growth, with solid C favoured", "450 to 650 °C": "self-limited growth"}, "°C": [100, 150, 200, 250, 300, 350, 400], "Ir in a cycle": [0, 0, 0, 0, 0, 0, 0.067], "Ir from the precursor alone, with no sink for its carbon": [0, 0, 0, 0.013, 0, 0, 0], "Ir from the precursor alone, if its residues can form solids, and its carbon graphite, with no barrier": [0, 0, 0, 0.013, 0, 0, 0], "where_the_layer_swings_from_cycle_to_cycle_so_that_the_last_ones'_mean_is_given": "400 to 425 °C", "C left in broken ligands by its first dose": [8.3, 8.3, 8.4, 9.4, 16, 19, 21], "at_400_°C_where_the_cycles_give_no_growth": {"left_on_each_nm2": {"N*": 4.2, "CCHCHC*": 3.8, "CCH2CH2CCCHCHC*": 0.32}}}, "RPBE": {"outcomes": {"50 to 650 °C": "no growth of Ir"}, "°C": [100, 150, 200, 250, 300, 350, 400], "Ir in a cycle": [0, 0, 0, 0, 0, 0, 0], "Ir from the precursor alone, with no sink for its carbon": [0, 0, 0, 0, 0, 0, 0], "Ir from the precursor alone, if its residues can form solids, and its carbon graphite, with no barrier": [0, 0, 0, 0, 0, 0, 0], "C left in broken ligands by its first dose": [0, 0, 0, 0, 0, 0, 0], "at_400_°C_where_the_cycles_give_no_growth": {"left_on_each_nm2": {"N*": 3.9}, "most_limiting_step": "Ir(cod)(Cp)* → Ir(cyclo[CCHCHCHCH])(cod)* + H*, in the dose and purge of Ir(cod)Cp. Its barrier on the bare face is 0.04 eV. Made ten times faster both ways, it raises the growth a few cycles later from 7.1e-05 to 0.00025, the most of 44 tried that pile up no residue. Over the last 20 of 200 more cycles the mean growth is 0.00025 with that haste, and 7.1e-05 without."}}, "rev-vdW-DF2, if every adsorbate crowds every other": {"50 °C": "no growth of Ir", "75 to 100 °C": "no growth of Ir, with solid C favoured", "125 to 175 °C": "no growth of Ir", "200 to 475 °C": "no growth of Ir, with solid C favoured", "500 °C": "self-limited growth, with solid C favoured", "525 to 650 °C": "self-limited growth"}}, "one_simulated_cycle": {"about": "The mean of the last 42 of the 100 cycles, which swing, of rev-vdW-DF2's simulation at 400 °C, on each nm². Only the largest amounts are given.", "doses": [{"dose": "Ir(cod)Cp", "gases_given_off_less_taken_up": {"H2(g)": 2.4, "Ir(cod)Cp(g)": -0.48, "N2(g)": 0.13, "HCN(g)": 0.011}, "left_after_its_purge": {"N*": 4.1, "CCHCHC*": 3.6, "CCHCHCHC*": 0.66, "CCH2CH2CCCHCHC*": 0.053}}, {"dose": "N2H4", "gases_given_off_less_taken_up": {"H2(g)": 270000, "N2H4(g)": -150000, "N2(g)": 140000, "NH3(g)": 18000, "NHNH(g)": 8800, "HCN(g)": 5.9, "C2H2(g)": 0.19}, "left_after_its_purge": {"N*": 4.4, "CCHCHC*": 2.7, "CCHCHCHC*": 0.19}}]}, "simulated_window_up_to_400_°C": {"rev-vdW-DF2": "none", "r²SCAN+rVV10": "none", "optB88-vdW": "none", "RPBE": "none", "agreement": "No functional has one.", "rev-vdW-DF2, if every adsorbate crowds every other": "none", "self-limited growth, without the window's other conditions": {"rev-vdW-DF2": "400 °C", "r²SCAN+rVV10": "none", "optB88-vdW": "none", "RPBE": "none"}}}